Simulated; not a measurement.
{"formula": "La2GdMg3Pt2Au", "space_group": "Amm2", "property": "plasma frequency and Fermi velocity", "method": {"name": "r²SCAN", "program": "The DFT code and BoltzTraP2 26.3.1", "known_error": "In our tests on 28 metals, its plasma frequencies missed the measured ones by 13% in the median and were mostly too high, most of all in the magnets Fe and FeSn, at 1.7 and 2.6 times the measured."}, "notes": ["BoltzTraP2 interpolated the bands from 8222 irreducible k-points. The sums over the Fermi surface are at 300 K, without spin–orbit coupling. The plasma frequency is Drude's, unscreened. All electrons are taken to have one mean free path λ, which isn't calculated. Correlations that make electrons heavier are left out.", "These are the figures of the magnetic order that is given, and can change much with that order.", "The remaining notes are on the crystal's structure and ground state.", "r²SCAN can choose the wrong magnetic order in a metal."], "structure": {"cell": {"a": 4.128, "b": 13.334, "c": 7.626}, "sites": [["La", "4d", 0, 0.2106, 0], ["Gd", "2a", 0, 0, 0.3728], ["Mg", "2b", 0.5, 0, 0.0362], ["Mg", "4e", 0.5, 0.1181, 0.6646], ["Pt", "4e", 0.5, 0.1627, 0.2915], ["Au", "2a", 0, 0, 0.7843]], "relaxed_in": "r²SCAN", "starting_structure": "a calculated one from the Open Quantum Materials Database"}, "values": {"plasma_frequency_eV": 2.58, "rms_fermi_velocity_1e5_m_per_s": 2.91, "resistivity_times_mean_free_path_1e-16_ohm_m2": 23.7, "lowest_plasma_frequency_eV": 2.3, "highest_plasma_frequency_eV": 2.91, "resistivity_times_mean_free_path_along_best_axis_1e-16_ohm_m2": 19.4, "resistivity_times_mean_free_path_along_worst_axis_1e-16_ohm_m2": 28.1}, "ground_state": {"method": "r²SCAN", "program": "dft", "energy_above_hull_meV_per_atom": 5, "magnetic_order": "antiferromagnetic"}, "notes_on_the_results": {"notes": ["The plasma frequency is 2.91 eV along a, 2.50 along c and 2.30 along b, with a root mean square of 2.58. On their own k-mesh, these sums have 0.70 states per eV and atom at the Fermi level.", "The resistivity times λ is 19.4 × 10⁻¹⁶ Ω m² along a, 25.5 along c and 28.1 along b, with a harmonic mean of 23.7."]}, "run_times": {"this_property": ["r²SCAN single point with band energies, 35 runs (18 atoms, 240 k-points, spin-polarised): from 73 s (bands at 56 k-points) to 5.5 min (bands at 457 k-points) on 16 vCPUs (AMD EPYC), summing to 2.1 h.", "BoltzTraP2, band interpolation and Boltzmann transport, 5 runs (18 atoms): from 2 s (16 bands, 56 irreducible k-points) to 41 s (18 bands, 2,857 irreducible k-points) on 4 vCPUs, summing to 59 s.", "BoltzTraP2, band interpolation and Boltzmann transport (18 atoms, 18 bands, 8,222 irreducible k-points): 3.5 min on 32 vCPUs (AMD EPYC).", "Together these used 36 vCPU-hours."]}}